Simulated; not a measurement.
{"formula": "GdPSe2S2", "space_group": "P-1", "property": "refractive index and optical absorption", "method": {"name": "r²SCAN+rVV10 by independent particles, moved to HSE06's gap, without excitons, local fields, phonons or spin–orbit coupling", "program": "dft", "known_error": "We have no test on magnets, and in our tests on 54 other crystals with direct gaps over 1.2 eV, it missed the refractive index measured below the gap by 3% on average."}, "notes": ["In a magnet one shift for all transitions is crude, and those within an ion's own shell, which colour many such crystals, are missing. Local fields would lower the index and the absorption most for light polarised perpendicular to its layers. In our tests on four layered semiconductors, that index less the one within the layers was 0.2 to 0.6 too high, so a large birefringence may be half the real one, and a small one many times too small or of the wrong sign. r²SCAN+rVV10 misplaces the f levels of Gd, so the transitions from or to them are unreliable.", "The onsets share the error of HSE06's gap. In our tests on 150 semiconductors to which it gave 1 to 4 eV, HSE06 missed the measured gap by 0.3 eV on average, and was up to about 1 eV too narrow in ionic ones.", "Coordinates of k are in the reciprocal axes of the conventional cell.", "The remaining notes are on the crystal's structure and ground state.", "The gap in r²SCAN+rVV10 is typically 20 to 30% too narrow, by our tests.", "r²SCAN+rVV10 can choose the wrong magnetic order, or give one to a crystal that really has none."], "caution": "The crystal's structure or ground state is in some doubt; see the notes after the results.", "values": {"refractive_index_at_long_wavelengths": 2.47, "electronic_permittivity": 6.13, "refractive_index_at_589_nm": 2.64, "refractive_index_at_589_nm_by_polarisation": {"at 19° from c": 2.56, "at 8° from a": 2.6, "at 20° from b": 2.75}, "birefringence_at_long_wavelengths": 0.148, "birefringence_at_589_nm": 0.181, "abbe_number": null, "onset_of_direct_absorption_at_1_per_μm_eV": 2.66, "onset_above_band_gap_eV": 0.49, "onset_of_direct_absorption_at_10_per_μm_eV": 3.56, "direct_absorption_at_589_nm_per_μm": 0, "efficiency_of_an_ideal_solar_cell_0.5_μm_thick_by_direct_absorption_percent": 8.9}, "structure": {"cell": {"a": 6.501, "b": 6.52, "c": 7.09, "alpha": 86.7, "beta": 89.6, "gamma": 89.03}, "sites": [["Gd", "2i", 0.2427, 0.2049, 0.0618], ["P", "2i", 0.2496, 0.7056, 0.2094], ["Se", "2i", 0.2462, 0.6353, 0.9048], ["Se", "2i", 0.2524, 0.4323, 0.395], ["S", "2i", -0.001, 0.1014, 0.7488], ["S", "2i", 0.4946, 0.8955, 0.2467]], "relaxed_in": "r²SCAN+rVV10", "starting_structure": "a calculated one from the Open Quantum Materials Database"}, "ground_state": {"method": "r²SCAN+rVV10", "program": "dft", "energy_above_hull_meV_per_atom": 9, "magnetic_order": "antiferromagnetic", "kind_of_order_is_decided_in_this_method": false}, "notes_on_the_results": {"notes": ["Every transition is moved up by 0.56 eV, which makes the least direct gap 2.20 eV, as in HSE06. The band gap in HSE06 is 2.17 eV, and without phonons nothing is absorbed between the two.", "The transition across r²SCAN+rVV10's least direct gap, at a point near k = (0, 0.13, 0.33), is forbidden or nearly so: its Kane energy 2|p|²/m is under 0.01 eV. The first transition at that point whose mean Kane energy is 1 eV or more lies 2.28 eV higher.", "Direct absorption that is under 1 per μm, but can still matter in a thick piece, begins at the least direct gap of 2.20 eV.", "Some polarisation reaches 1 per μm at 2.62 eV, and at 2.74 eV all of them do, a spread of 0.12 eV. The first polarisation lies at 13° from a and the last at 6° from c, 88° apart.", "Up to 9 eV, the mean ε₂, smoothed by 0.1 eV, has peaks of 8.9 at 5.4 eV and 8.1 at 7.6 eV.", "The mean index rises by 0.1595 from 656 to 486 nm, for an Abbe number of 10.3, which doesn't count, since the crystal absorbs at or near those wavelengths.", "Sunlight (AM1.5G) offers 11.2 mA/cm² above the band gap of 2.17 eV, of which a film 500 nm thick on a mirror, with no reflection at its front, absorbs 5.3. With only the radiative loss of a perfect absorber with that gap, a film's efficiency would be 8.9%.", "The remaining notes are on the crystal's structure and ground state.", "The magnetic order is undecided, since the lowest states are too close to rank with confidence.", "The gap depends on the order: in r²SCAN+rVV10 and on the same k-points, another state, with a net moment of 7.0 μB per formula unit, has a gap that is 0.12 eV narrower."]}, "run_times": {"this_property": ["HSE06 single point with band energies (12 atoms, 36 k-points, bands at 10 k-points, spin-polarised): 1.9 min on 16 vCPUs (Intel Xeon).", "r²SCAN+rVV10 single point with independent-particle optics (12 atoms, 128 k-points, 146 bands, k·p interpolation between the k-points, spin-polarised): 96 s on 16 vCPUs (Intel Xeon).", "r²SCAN+rVV10 single point with independent-particle optics (12 atoms, 128 k-points, 1 k-point for the optics, 46 empty bands, spin-polarised): 3.5 min on 16 vCPUs (Intel Xeon).", "Together these used 1.9 vCPU-hours."]}}